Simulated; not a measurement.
{"material": "amorphous BaCaO₂ on GaN", "family": "amorphous insulators on GaN and silicon carbide", "design": {"channel": "GaN", "host": "Ca", "guest": "Ba", "share": 0.5, "nitrogen": 0}, "what": "one periodic stack of amorphous BaCaO₂ and GaN(0001), with two interfaces", "formula": "Ba26Ca26Ga120H18N120O61", "method": "Quenched from the melt with the learned potential PET-MAD, and partly relaxed in r²SCAN with the channel's inner planes held. The barriers use this stack's line-up, HSE06 edges for the channel, and dielectric-dependent PBE0 edges for the vibrating glass. The channel is two mirrored halves, whose backs are capped with hydrogen and face each other across a gap.", "check_against_measurements": {"summary": "Barriers for holes were compared with 18 photoemission values from three groups, mostly of simple oxides on GaN. A change of insulator within one group's values was 0.63 eV off, against 1.03 eV for predicting no change, but among the metal oxides alone it was hardly better than predicting no change. Barriers for electrons failed the same check (1.6 eV off, no better than no change), and oxynitrides, the interface's own dipole and the other properties are unchecked.", "properties": {"barrier for holes": {"bar": "missed, with an error in a change of 0.63 eV, where 0.5 was allowed and predicting no change gives 1.03", "least_change_taken_as_resolved": "0.65 eV"}}, "failed": {"barrier for electrons": "an error in a change of 1.63 eV, against a bar of 0.50 and 1.60 for predicting no change"}}, "known_limit": "Against 12 measured cases on GaN and SiC, ten of this method's conduction edges were within about 0.8 eV, as often high as low. MgO's was about 3 eV too low, and that of an oxide of Al and Ti 1.5 eV too high. So a change in the barrier for electrons between insulators was no better than predicting none.", "caveats": ["By our own rule, a cell is partly crystallised if its cations' strongest Bragg peak is over half a perfect crystal's. Glassy ones have 0.15 to 0.4 of it, and some lie between.", "The hybrid's gaps of these glasses can miss those of real films by about 2 eV either way. Silica's is 9.9 eV against a measured 8.9 (Afanas'ev and Stesmans, 2000), and MgO's barriers on GaN are 2.3 eV for holes and 0.1 for electrons, against a measured 1.2 and 2.8 (Supardan and colleagues, 2019)."], "quench_ps": 13.8, "partly_crystallised": false, "strongest_bragg_peak_of_the_cations": 0.298, "barriers_ev": {"electrons": 1.97, "holes": -1.067}, "r2scan_gap_at_one_k_point_ev": 0.244, "largest_force_left_ev_angstrom": 0.245, "structure_from_learned_potential": {"lattice_angstrom": [[9.567, 5.524, 0.0], [-9.567, 5.524, 0.0], [0.0, 0.0, 53.562]], "sites_fractional": [["Ga", 0.0019, 0.5062, 0.5262], ["Ga", 0.1753, 0.8401, 0.5259], ["Ga", 0.9909, 0.9888, 0.5274], ["Ga", 0.1701, 0.3335, 0.5257], ["Ga", 0.3395, 0.6693, 0.5267], ["Ga", 0.33, 0.1657, 0.5162], ["Ga", 0.4973, 0.5015, 0.5155], ["Ga", 0.6664, 0.8337, 0.5133], ["Ga", 0.5092, 0.0027, 0.525], ["Ga", 0.658, 0.3306, 0.5259], ["Ga", 0.8202, 0.6579, 0.5255], ["Ga", 0.8361, 0.1732, 0.5254], ["N", 0.1732, 0.6716, 0.5135], ["N", 0.3418, 0.0042, 0.5115], ["N", 0.1584, 0.1595, 0.5128], ["N", 0.3301, 0.5002, 0.5113], ["N", 0.4984, 0.8335, 0.5109], ["N", 0.4972, 0.3348, 0.5101], ["N", 0.6649, 0.666, 0.5091], ["N", 0.8347, 0.0028, 0.5118], ["N", 0.6699, 0.1709, 0.5122], ["N", 0.8282, 0.4957, 0.5132], ["N", 0.9965, 0.8266, 0.5139], ["N", 0.0047, 0.3377, 0.5133], ["Ga", 0.1667, 0.6668, 0.4766], ["Ga", 0.3339, 0.9976, 0.4747], ["Ga", 0.1629, 0.1659, 0.4752], ["Ga", 0.3297, 0.5002, 0.4746], ["Ga", 0.4958, 0.833, 0.4743], ["Ga", 0.502, 0.3329, 0.4733], ["Ga", 0.6689, 0.666, 0.4725], ["Ga", 0.8376, 0.0047, 0.4746], ["Ga", 0.6675, 0.1674, 0.476], ["Ga", 0.8334, 0.4991, 0.4764], ["Ga", 0.9999, 0.8324, 0.4768], ["Ga", 0.0003, 0.3349, 0.4764], ["N", 0.0, 0.5, 0.4634], ["N", 0.1667, 0.8333, 0.4634], ["N", 0.0, 0.0, 0.4634], ["N", 0.1667, 0.3333, 0.4634], ["N", 0.3333, 0.6667, 0.4634], ["N", 0.3333, 0.1667, 0.4634], ["N", 0.5, 0.5, 0.4634], ["N", 0.6667, 0.8333, 0.4634], ["N", 0.5, 0.0, 0.4634], ["N", 0.6667, 0.3333, 0.4634], ["N", 0.8333, 0.6667, 0.4634], ["N", 0.8333, 0.1667, 0.4634], ["Ga", 0.0, 0.5, 0.4269], ["Ga", 0.1667, 0.8333, 0.4269], ["Ga", 0.0, 0.0, 0.4269], ["Ga", 0.1667, 0.3333, 0.4269], ["Ga", 0.3333, 0.6667, 0.4269], ["Ga", 0.3333, 0.1667, 0.4269], ["Ga", 0.5, 0.5, 0.4269], ["Ga", 0.6667, 0.8333, 0.4269], ["Ga", 0.5, 0.0, 0.4269], ["Ga", 0.6667, 0.3333, 0.4269], ["Ga", 0.8333, 0.6667, 0.4269], ["Ga", 0.8333, 0.1667, 0.4269], ["N", 0.1667, 0.6667, 0.4149], ["N", 0.3333, 1.0, 0.4149], ["N", 0.1667, 0.1667, 0.4149], ["N", 0.3333, 0.5, 0.4149], ["N", 0.5, 0.8333, 0.4149], ["N", 0.5, 0.3333, 0.4149], ["N", 0.6667, 0.6667, 0.4149], ["N", 0.8333, 1.0, 0.4149], ["N", 0.6667, 0.1667, 0.4149], ["N", 0.8333, 0.5, 0.4149], ["N", 0.0, 0.8333, 0.4149], ["N", 1.0, 0.3333, 0.4149], ["Ga", 0.1667, 0.6667, 0.3784], ["Ga", 0.3333, 1.0, 0.3784], ["Ga", 0.1667, 0.1667, 0.3784], ["Ga", 0.3333, 0.5, 0.3784], ["Ga", 0.5, 0.8333, 0.3784], ["Ga", 0.5, 0.3333, 0.3784], ["Ga", 0.6667, 0.6667, 0.3784], ["Ga", 0.8333, 1.0, 0.3784], ["Ga", 0.6667, 0.1667, 0.3784], ["Ga", 0.8333, 0.5, 0.3784], ["Ga", 0.0, 0.8333, 0.3784], ["Ga", 1.0, 0.3333, 0.3784], ["N", 0.0, 0.5, 0.3664], ["N", 0.1667, 0.8333, 0.3664], ["N", 0.0, 0.0, 0.3664], ["N", 0.1667, 0.3333, 0.3664], ["N", 0.3333, 0.6667, 0.3664], ["N", 0.3333, 0.1667, 0.3664], ["N", 0.5, 0.5, 0.3664], ["N", 0.6667, 0.8333, 0.3664], ["N", 0.5, 0.0, 0.3664], ["N", 0.6667, 0.3333, 0.3664], ["N", 0.8333, 0.6667, 0.3664], ["N", 0.8333, 0.1667, 0.3664], ["Ga", 0.0, 0.5, 0.3299], ["Ga", 0.1667, 0.8333, 0.3299], ["Ga", 0.0, 0.0, 0.3299], ["Ga", 0.1667, 0.3333, 0.3299], ["Ga", 0.3333, 0.6667, 0.3299], ["Ga", 0.3333, 0.1667, 0.3299], ["Ga", 0.5, 0.5, 0.3299], ["Ga", 0.6667, 0.8333, 0.3299], ["Ga", 0.5, 0.0, 0.3299], ["Ga", 0.6667, 0.3333, 0.3299], ["Ga", 0.8333, 0.6667, 0.3299], ["Ga", 0.8333, 0.1667, 0.3299], ["N", 0.1667, 0.6667, 0.3179], ["N", 0.3333, 1.0, 0.3179], ["N", 0.1667, 0.1667, 0.3179], ["N", 0.3333, 0.5, 0.3179], ["N", 0.5, 0.8333, 0.3179], ["N", 0.5, 0.3333, 0.3179], ["N", 0.6667, 0.6667, 0.3179], ["N", 0.8333, 1.0, 0.3179], ["N", 0.6667, 0.1667, 0.3179], ["N", 0.8333, 0.5, 0.3179], ["N", 0.0, 0.8333, 0.3179], ["N", 1.0, 0.3333, 0.3179], ["H", 0.3333, 1.0, 0.2989], ["H", 0.1667, 0.1667, 0.2989], ["H", 0.3333, 0.5, 0.2989], ["H", 0.5, 0.8333, 0.2989], ["H", 0.6667, 0.6667, 0.2989], ["H", 0.6667, 0.1667, 0.2989], ["H", 0.8333, 0.5, 0.2989], ["H", 0.0, 0.8333, 0.2989], ["H", 1.0, 0.3333, 0.2989], ["Ga", 0.0087, 0.5029, 0.9975], ["Ga", 0.1709, 0.8295, 0.9965], ["Ga", 0.9769, 0.9748, 0.9999], ["Ga", 0.1567, 0.3246, 0.0069], ["Ga", 0.3505, 0.6604, 0.9994], ["Ga", 0.3321, 0.1622, 0.0056], ["Ga", 0.4892, 0.5113, 0.0003], ["Ga", 0.6798, 0.8291, 0.0012], ["Ga", 0.5093, 0.0001, 0.9966], ["Ga", 0.6728, 0.345, 0.9969], ["Ga", 0.8329, 0.679, 0.0025], ["Ga", 0.8311, 0.1665, 0.9988], ["N", 0.1808, 0.668, 0.0098], ["N", 0.3377, 0.9974, 0.0105], ["N", 0.156, 0.1532, 0.0086], ["N", 0.3206, 0.4871, 0.0152], ["N", 0.5103, 0.834, 0.011], ["N", 0.4956, 0.3387, 0.0092], ["N", 0.6598, 0.6576, 0.0141], ["N", 0.833, 0.0041, 0.0134], ["N", 0.6661, 0.1736, 0.0104], ["N", 0.8408, 0.5098, 0.0106], ["N", 0.0102, 0.8325, 0.0129], ["N", 0.9951, 0.3328, 0.0123], ["Ga", 0.1685, 0.6666, 0.0471], ["Ga", 0.3339, 0.996, 0.0482], ["Ga", 0.1643, 0.1638, 0.0498], ["Ga", 0.3334, 0.5007, 0.0505], ["Ga", 0.5016, 0.8341, 0.0479], ["Ga", 0.5027, 0.3366, 0.0482], ["Ga", 0.6661, 0.6661, 0.0499], ["Ga", 0.8328, 0.0011, 0.0491], ["Ga", 0.6661, 0.1673, 0.0472], ["Ga", 0.8348, 0.5011, 0.0477], ["Ga", 0.0023, 0.833, 0.0489], ["Ga", 0.9965, 0.3336, 0.0491], ["N", 0.0, 0.5, 0.0604], ["N", 0.1667, 0.8333, 0.0604], ["N", 0.0, 0.0, 0.0604], ["N", 0.1667, 0.3333, 0.0604], ["N", 0.3333, 0.6667, 0.0604], ["N", 0.3333, 0.1667, 0.0604], ["N", 0.5, 0.5, 0.0604], ["N", 0.6667, 0.8333, 0.0604], ["N", 0.5, 0.0, 0.0604], ["N", 0.6667, 0.3333, 0.0604], ["N", 0.8333, 0.6667, 0.0604], ["N", 0.8333, 0.1667, 0.0604], ["Ga", 0.0, 0.5, 0.097], ["Ga", 0.1667, 0.8333, 0.097], ["Ga", 0.0, 0.0, 0.097], ["Ga", 0.1667, 0.3333, 0.097], ["Ga", 0.3333, 0.6667, 0.097], ["Ga", 0.3333, 0.1667, 0.097], ["Ga", 0.5, 0.5, 0.097], ["Ga", 0.6667, 0.8333, 0.097], ["Ga", 0.5, 0.0, 0.097], ["Ga", 0.6667, 0.3333, 0.097], ["Ga", 0.8333, 0.6667, 0.097], ["Ga", 0.8333, 0.1667, 0.097], ["N", 0.1667, 0.6667, 0.1089], ["N", 0.3333, 1.0, 0.1089], ["N", 0.1667, 0.1667, 0.1089], ["N", 0.3333, 0.5, 0.1089], ["N", 0.5, 0.8333, 0.1089], ["N", 0.5, 0.3333, 0.1089], ["N", 0.6667, 0.6667, 0.1089], ["N", 0.8333, 1.0, 0.1089], ["N", 0.6667, 0.1667, 0.1089], ["N", 0.8333, 0.5, 0.1089], ["N", 0.0, 0.8333, 0.1089], ["N", 1.0, 0.3333, 0.1089], ["Ga", 0.1667, 0.6667, 0.1455], ["Ga", 0.3333, 1.0, 0.1455], ["Ga", 0.1667, 0.1667, 0.1455], ["Ga", 0.3333, 0.5, 0.1455], ["Ga", 0.5, 0.8333, 0.1455], ["Ga", 0.5, 0.3333, 0.1455], ["Ga", 0.6667, 0.6667, 0.1455], ["Ga", 0.8333, 1.0, 0.1455], ["Ga", 0.6667, 0.1667, 0.1455], ["Ga", 0.8333, 0.5, 0.1455], ["Ga", 0.0, 0.8333, 0.1455], ["Ga", 1.0, 0.3333, 0.1455], ["N", 0.0, 0.5, 0.1574], ["N", 0.1667, 0.8333, 0.1574], ["N", 0.0, 0.0, 0.1574], ["N", 0.1667, 0.3333, 0.1574], ["N", 0.3333, 0.6667, 0.1574], ["N", 0.3333, 0.1667, 0.1574], ["N", 0.5, 0.5, 0.1574], ["N", 0.6667, 0.8333, 0.1574], ["N", 0.5, 0.0, 0.1574], ["N", 0.6667, 0.3333, 0.1574], ["N", 0.8333, 0.6667, 0.1574], ["N", 0.8333, 0.1667, 0.1574], ["Ga", 0.0, 0.5, 0.194], ["Ga", 0.1667, 0.8333, 0.194], ["Ga", 0.0, 0.0, 0.194], ["Ga", 0.1667, 0.3333, 0.194], ["Ga", 0.3333, 0.6667, 0.194], ["Ga", 0.3333, 0.1667, 0.194], ["Ga", 0.5, 0.5, 0.194], ["Ga", 0.6667, 0.8333, 0.194], ["Ga", 0.5, 0.0, 0.194], ["Ga", 0.6667, 0.3333, 0.194], ["Ga", 0.8333, 0.6667, 0.194], ["Ga", 0.8333, 0.1667, 0.194], ["N", 0.1667, 0.6667, 0.2059], ["N", 0.3333, 1.0, 0.2059], ["N", 0.1667, 0.1667, 0.2059], ["N", 0.3333, 0.5, 0.2059], ["N", 0.5, 0.8333, 0.2059], ["N", 0.5, 0.3333, 0.2059], ["N", 0.6667, 0.6667, 0.2059], ["N", 0.8333, 1.0, 0.2059], ["N", 0.6667, 0.1667, 0.2059], ["N", 0.8333, 0.5, 0.2059], ["N", 0.0, 0.8333, 0.2059], ["N", 1.0, 0.3333, 0.2059], ["H", 0.3333, 1.0, 0.225], ["H", 0.1667, 0.1667, 0.225], ["H", 0.3333, 0.5, 0.225], ["H", 0.5, 0.8333, 0.225], ["H", 0.6667, 0.6667, 0.225], ["H", 0.6667, 0.1667, 0.225], ["H", 0.8333, 0.5, 0.225], ["H", 0.0, 0.8333, 0.225], ["H", 1.0, 0.3333, 0.225], ["O", 0.0063, 0.5255, 0.5602], ["O", 0.087, 0.401, 0.6683], ["Ca", 0.7544, 0.8845, 0.6858], ["O", 0.7471, 0.632, 0.5569], ["O", 0.1479, 0.7616, 0.8431], ["O", 0.8761, 0.5078, 0.915], ["Ca", 0.0218, 0.1728, 0.5799], ["Ba", 0.4504, 0.3376, 0.9416], ["O", 0.3087, 0.5835, 0.6196], ["Ba", 0.2925, 0.746, 0.6783], ["O", 0.1192, 0.2115, 0.7142], ["O", 0.8283, 0.8259, 0.978], ["Ba", 0.2857, 0.0276, 0.8756], ["O", 0.2568, 0.2114, 0.6583], ["O", 0.5111, 0.9783, 0.9632], ["O", 0.2034, 0.3354, 0.5592], ["O", 0.9382, 0.1726, 0.7708], ["Ba", 0.2991, 0.5985, 0.9265], ["Ca", 0.5519, 0.8927, 0.8111], ["Ba", 0.6938, 0.5227, 0.8833], ["Ca", 0.2691, 0.2707, 0.8233], ["O", 0.2031, 0.9946, 0.7492], ["O", 0.5881, 0.2998, 0.5575], ["Ba", 0.939, 0.9721, 0.8477], ["Ca", 0.2889, 0.4241, 0.6499], ["Ba", 0.2646, 0.0772, 0.7037], ["O", 0.463, 0.0695, 0.8384], ["Ca", 0.0507, 0.4918, 0.6331], ["O", 0.0841, 0.706, 0.6187], ["O", 0.4984, 0.7804, 0.8474], ["Ba", 0.8359, 0.648, 0.6466], ["O", 0.014, 0.4958, 0.9638], ["O", 0.9768, 0.4216, 0.7226], ["Ca", 0.8804, 0.1443, 0.7305], ["O", 0.3861, 0.8427, 0.7809], ["Ca", 0.4052, 0.9911, 0.7512], ["O", 0.5724, 0.5284, 0.6279], ["O", 0.4127, 0.074, 0.6121], ["O", 0.7976, 0.9034, 0.7285], ["Ca", 0.1806, 0.5005, 0.5809], ["Ca", 0.1914, 0.4396, 0.7117], ["Ba", 0.7551, 0.0703, 0.6364], ["O", 0.624, 0.8527, 0.6055], ["Ca", 0.9354, 0.3887, 0.8877], ["O", 0.9044, 0.4516, 0.7981], ["Ca", 0.2878, 0.7053, 0.8655], ["O", 0.4307, 0.309, 0.7906], ["Ba", 0.5262, 0.2767, 0.6439], ["O", 0.1278, 0.8608, 0.6788], ["O", 0.6944, 0.5466, 0.7441], ["O", 0.1765, 0.4937, 0.8856], ["O", 0.8183, 0.1311, 0.6871], ["O", 0.15, 0.8283, 0.9629], ["Ba", 0.1911, 0.5627, 0.7796], ["Ba", 0.7807, 0.3656, 0.7545], ["O", 0.4442, 0.4886, 0.9103], ["Ca", 0.9494, 0.6382, 0.9479], ["Ba", 0.5221, 0.5442, 0.5834], ["O", 0.3682, 0.1322, 0.9176], ["Ba", 0.631, 0.0401, 0.8672], ["O", 0.7884, 0.1712, 0.9079], ["Ca", 0.5782, 0.6424, 0.8331], ["O", 0.0829, 0.0397, 0.8088], ["O", 0.5653, 0.8902, 0.6648], ["O", 0.3648, 0.8286, 0.9036], ["O", 0.9501, 0.9676, 0.5607], ["Ba", 0.6083, 0.3138, 0.8231], ["Ca", 0.9399, 0.2649, 0.8078], ["Ca", 0.8682, 0.3551, 0.6843], ["O", 0.0067, 0.3237, 0.6045], ["Ca", 0.411, 0.0974, 0.5721], ["O", 0.8446, 0.1555, 0.9657], ["O", 0.177, 0.3915, 0.8085], ["O", 0.5235, 0.988, 0.5585], ["Ca", 0.0392, 0.174, 0.6749], ["O", 0.6445, 0.1033, 0.7403], ["Ba", 0.8628, 0.9276, 0.7818], ["O", 0.8035, 0.4018, 0.8579], ["O", 0.601, 0.7282, 0.7924], ["Ca", 0.5307, 0.7047, 0.6404], ["O", 0.819, 0.4038, 0.6429], ["O", 0.4709, 0.4215, 0.8482], ["Ba", 0.9159, 0.753, 0.724], ["O", 0.3919, 0.8796, 0.7156], ["Ba", 0.9858, 0.7529, 0.5796], ["Ca", 0.3423, 0.9463, 0.9367], ["Ca", 0.5265, 0.5177, 0.7714], ["O", 0.3917, 0.5662, 0.6815], ["O", 0.6851, 0.3866, 0.9639], ["Ca", 0.688, 0.9296, 0.5684], ["O", 0.9043, 0.9707, 0.6506], ["Ba", 0.363, 0.8229, 0.5992], ["O", 0.3507, 0.5117, 0.7463], ["O", 0.3805, 0.6615, 0.5592], ["Ca", 0.8198, 0.3176, 0.9423], ["O", 0.4459, 0.6065, 0.9744], ["O", 0.7777, 0.0532, 0.8261], ["Ba", 0.5346, 0.7907, 0.7432], ["O", 0.7946, 0.6883, 0.8452], ["O", 0.752, 0.6763, 0.6868], ["O", 0.2121, 0.8939, 0.5585], ["O", 0.1753, 0.1647, 0.8623], ["Ba", 0.7049, 0.9694, 0.937], ["Ca", 0.3021, 0.3839, 0.8775], ["Ba", 0.5404, 0.4716, 0.7044], ["O", 0.5751, 0.251, 0.6893], ["Ba", 0.2479, 0.9367, 0.8083], ["O", 0.8367, 0.1609, 0.5595], ["Ca", 0.932, 0.5919, 0.8332], ["Ba", 0.1933, 0.214, 0.7634], ["Ca", 0.5905, 0.0618, 0.6991], ["Ba", 0.7996, 0.3395, 0.5859], ["Ba", 0.1429, 0.9693, 0.6387]]}, "structure_after_r2scan": {"lattice_angstrom": [[9.567, 5.524, 0.0], [-9.567, 5.524, 0.0], [0.0, 0.0, 53.562]], "sites_fractional": [["Ga", 0.0014, 0.5078, 0.526], ["Ga", 0.1747, 0.8438, 0.526], ["Ga", 0.9902, 0.9895, 0.5274], ["Ga", 0.1681, 0.3329, 0.5253], ["Ga", 0.339, 0.6701, 0.5267], ["Ga", 0.3304, 0.1653, 0.518], ["Ga", 0.4979, 0.5023, 0.5187], ["Ga", 0.6662, 0.8338, 0.5142], ["Ga", 0.5077, 0.0026, 0.5255], ["Ga", 0.6574, 0.3289, 0.5257], ["Ga", 0.8202, 0.6572, 0.5263], ["Ga", 0.8356, 0.1751, 0.5252], ["N", 0.1732, 0.6744, 0.5134], ["N", 0.342, 0.0047, 0.5112], ["N", 0.159, 0.1592, 0.5126], ["N", 0.3311, 0.5004, 0.5116], ["N", 0.4986, 0.8339, 0.5109], ["N", 0.496, 0.3357, 0.5106], ["N", 0.6644, 0.6658, 0.5098], ["N", 0.8339, 0.0038, 0.5116], ["N", 0.6683, 0.1693, 0.5119], ["N", 0.8272, 0.4955, 0.5129], ["N", 0.995, 0.8267, 0.5138], ["N", 0.0043, 0.3395, 0.5128], ["Ga", 0.167, 0.6676, 0.4769], ["Ga", 0.3343, 0.9984, 0.475], ["Ga", 0.1635, 0.1657, 0.4756], ["Ga", 0.3311, 0.5003, 0.4753], ["Ga", 0.4961, 0.8332, 0.4747], ["Ga", 0.5014, 0.3336, 0.4742], ["Ga", 0.6681, 0.6653, 0.4735], ["Ga", 0.8371, 0.0045, 0.475], ["Ga", 0.6671, 0.167, 0.4761], ["Ga", 0.833, 0.4991, 0.4766], ["Ga", 0.9994, 0.8321, 0.4771], ["Ga", 0.0003, 0.3351, 0.4765], ["N", 0.0, 0.5, 0.4634], ["N", 0.1667, 0.8333, 0.4634], ["N", 0.0, 0.0, 0.4634], ["N", 0.1667, 0.3333, 0.4634], ["N", 0.3333, 0.6667, 0.4634], ["N", 0.3333, 0.1667, 0.4634], ["N", 0.5, 0.5, 0.4634], ["N", 0.6667, 0.8333, 0.4634], ["N", 0.5, 0.0, 0.4634], ["N", 0.6667, 0.3333, 0.4634], ["N", 0.8333, 0.6667, 0.4634], ["N", 0.8333, 0.1667, 0.4634], ["Ga", 0.0, 0.5, 0.4269], ["Ga", 0.1667, 0.8333, 0.4269], ["Ga", 0.0, 0.0, 0.4269], ["Ga", 0.1667, 0.3333, 0.4269], ["Ga", 0.3333, 0.6667, 0.4269], ["Ga", 0.3333, 0.1667, 0.4269], ["Ga", 0.5, 0.5, 0.4269], ["Ga", 0.6667, 0.8333, 0.4269], ["Ga", 0.5, 0.0, 0.4269], ["Ga", 0.6667, 0.3333, 0.4269], ["Ga", 0.8333, 0.6667, 0.4269], ["Ga", 0.8333, 0.1667, 0.4269], ["N", 0.1667, 0.6667, 0.4149], ["N", 0.3333, 1.0, 0.4149], ["N", 0.1667, 0.1667, 0.4149], ["N", 0.3333, 0.5, 0.4149], ["N", 0.5, 0.8333, 0.4149], ["N", 0.5, 0.3333, 0.4149], ["N", 0.6667, 0.6667, 0.4149], ["N", 0.8333, 1.0, 0.4149], ["N", 0.6667, 0.1667, 0.4149], ["N", 0.8333, 0.5, 0.4149], ["N", 0.0, 0.8333, 0.4149], ["N", 1.0, 0.3333, 0.4149], ["Ga", 0.1667, 0.6667, 0.3784], ["Ga", 0.3333, 1.0, 0.3784], ["Ga", 0.1667, 0.1667, 0.3784], ["Ga", 0.3333, 0.5, 0.3784], ["Ga", 0.5, 0.8333, 0.3784], ["Ga", 0.5, 0.3333, 0.3784], ["Ga", 0.6667, 0.6667, 0.3784], ["Ga", 0.8333, 1.0, 0.3784], ["Ga", 0.6667, 0.1667, 0.3784], ["Ga", 0.8333, 0.5, 0.3784], ["Ga", 0.0, 0.8333, 0.3784], ["Ga", 1.0, 0.3333, 0.3784], ["N", 0.0, 0.5, 0.3664], ["N", 0.1667, 0.8333, 0.3664], ["N", 0.0, 0.0, 0.3664], ["N", 0.1667, 0.3333, 0.3664], ["N", 0.3333, 0.6667, 0.3664], ["N", 0.3333, 0.1667, 0.3664], ["N", 0.5, 0.5, 0.3664], ["N", 0.6667, 0.8333, 0.3664], ["N", 0.5, 0.0, 0.3664], ["N", 0.6667, 0.3333, 0.3664], ["N", 0.8333, 0.6667, 0.3664], ["N", 0.8333, 0.1667, 0.3664], ["Ga", 0.0, 0.5, 0.3299], ["Ga", 0.1667, 0.8333, 0.3299], ["Ga", 0.0, 0.0, 0.3299], ["Ga", 0.1667, 0.3333, 0.3299], ["Ga", 0.3333, 0.6667, 0.3299], ["Ga", 0.3333, 0.1667, 0.3299], ["Ga", 0.5, 0.5, 0.3299], ["Ga", 0.6667, 0.8333, 0.3299], ["Ga", 0.5, 0.0, 0.3299], ["Ga", 0.6667, 0.3333, 0.3299], ["Ga", 0.8333, 0.6667, 0.3299], ["Ga", 0.8333, 0.1667, 0.3299], ["N", 0.1667, 0.6667, 0.3179], ["N", 0.3333, 1.0, 0.3179], ["N", 0.1667, 0.1667, 0.3179], ["N", 0.3333, 0.5, 0.3179], ["N", 0.5, 0.8333, 0.3179], ["N", 0.5, 0.3333, 0.3179], ["N", 0.6667, 0.6667, 0.3179], ["N", 0.8333, 1.0, 0.3179], ["N", 0.6667, 0.1667, 0.3179], ["N", 0.8333, 0.5, 0.3179], ["N", 0.0, 0.8333, 0.3179], ["N", 1.0, 0.3333, 0.3179], ["H", 0.3333, 1.0, 0.2989], ["H", 0.1667, 0.1667, 0.2989], ["H", 0.3333, 0.5, 0.2989], ["H", 0.5, 0.8333, 0.2989], ["H", 0.6667, 0.6667, 0.2989], ["H", 0.6667, 0.1667, 0.2989], ["H", 0.8333, 0.5, 0.2989], ["H", 0.0, 0.8333, 0.2989], ["H", 1.0, 0.3333, 0.2989], ["Ga", 0.0102, 0.5025, 0.9977], ["Ga", 0.1688, 0.8295, 0.997], ["Ga", 0.9744, 0.9718, 0.9993], ["Ga", 0.1555, 0.325, 0.0064], ["Ga", 0.3528, 0.6651, 0.9997], ["Ga", 0.3331, 0.163, 0.0052], ["Ga", 0.4927, 0.513, 0.0003], ["Ga", 0.6753, 0.824, 0.9994], ["Ga", 0.5072, 0.0006, 0.9972], ["Ga", 0.6768, 0.3461, 0.9966], ["Ga", 0.8337, 0.6794, 0.0021], ["Ga", 0.828, 0.1614, 0.9981], ["N", 0.1813, 0.6686, 0.0102], ["N", 0.3358, 0.9978, 0.0111], ["N", 0.1564, 0.1541, 0.0087], ["N", 0.321, 0.4873, 0.0145], ["N", 0.5113, 0.8365, 0.0116], ["N", 0.4978, 0.3393, 0.0093], ["N", 0.6614, 0.658, 0.0145], ["N", 0.8304, 0.9997, 0.013], ["N", 0.666, 0.174, 0.0107], ["N", 0.8432, 0.5111, 0.0108], ["N", 0.0097, 0.833, 0.0135], ["N", 0.9928, 0.3296, 0.0124], ["Ga", 0.1688, 0.6669, 0.047], ["Ga", 0.3336, 0.9962, 0.048], ["Ga", 0.1638, 0.1633, 0.0491], ["Ga", 0.3333, 0.5006, 0.05], ["Ga", 0.5024, 0.8347, 0.0477], ["Ga", 0.5031, 0.3369, 0.0478], ["Ga", 0.6666, 0.6668, 0.0497], ["Ga", 0.8321, 0.0003, 0.0485], ["Ga", 0.6662, 0.1675, 0.047], ["Ga", 0.8352, 0.5018, 0.0474], ["Ga", 0.002, 0.8332, 0.0489], ["Ga", 0.9959, 0.333, 0.0487], ["N", 0.0, 0.5, 0.0604], ["N", 0.1667, 0.8333, 0.0604], ["N", 0.0, 0.0, 0.0604], ["N", 0.1667, 0.3333, 0.0604], ["N", 0.3333, 0.6667, 0.0604], ["N", 0.3333, 0.1667, 0.0604], ["N", 0.5, 0.5, 0.0604], ["N", 0.6667, 0.8333, 0.0604], ["N", 0.5, 0.0, 0.0604], ["N", 0.6667, 0.3333, 0.0604], ["N", 0.8333, 0.6667, 0.0604], ["N", 0.8333, 0.1667, 0.0604], ["Ga", 0.0, 0.5, 0.097], ["Ga", 0.1667, 0.8333, 0.097], ["Ga", 0.0, 0.0, 0.097], ["Ga", 0.1667, 0.3333, 0.097], ["Ga", 0.3333, 0.6667, 0.097], ["Ga", 0.3333, 0.1667, 0.097], ["Ga", 0.5, 0.5, 0.097], ["Ga", 0.6667, 0.8333, 0.097], ["Ga", 0.5, 0.0, 0.097], ["Ga", 0.6667, 0.3333, 0.097], ["Ga", 0.8333, 0.6667, 0.097], ["Ga", 0.8333, 0.1667, 0.097], ["N", 0.1667, 0.6667, 0.1089], ["N", 0.3333, 1.0, 0.1089], ["N", 0.1667, 0.1667, 0.1089], ["N", 0.3333, 0.5, 0.1089], ["N", 0.5, 0.8333, 0.1089], ["N", 0.5, 0.3333, 0.1089], ["N", 0.6667, 0.6667, 0.1089], ["N", 0.8333, 1.0, 0.1089], ["N", 0.6667, 0.1667, 0.1089], ["N", 0.8333, 0.5, 0.1089], ["N", 0.0, 0.8333, 0.1089], ["N", 1.0, 0.3333, 0.1089], ["Ga", 0.1667, 0.6667, 0.1455], ["Ga", 0.3333, 1.0, 0.1455], ["Ga", 0.1667, 0.1667, 0.1455], ["Ga", 0.3333, 0.5, 0.1455], ["Ga", 0.5, 0.8333, 0.1455], ["Ga", 0.5, 0.3333, 0.1455], ["Ga", 0.6667, 0.6667, 0.1455], ["Ga", 0.8333, 1.0, 0.1455], ["Ga", 0.6667, 0.1667, 0.1455], ["Ga", 0.8333, 0.5, 0.1455], ["Ga", 0.0, 0.8333, 0.1455], ["Ga", 1.0, 0.3333, 0.1455], ["N", 0.0, 0.5, 0.1574], ["N", 0.1667, 0.8333, 0.1574], ["N", 0.0, 0.0, 0.1574], ["N", 0.1667, 0.3333, 0.1574], ["N", 0.3333, 0.6667, 0.1574], ["N", 0.3333, 0.1667, 0.1574], ["N", 0.5, 0.5, 0.1574], ["N", 0.6667, 0.8333, 0.1574], ["N", 0.5, 0.0, 0.1574], ["N", 0.6667, 0.3333, 0.1574], ["N", 0.8333, 0.6667, 0.1574], ["N", 0.8333, 0.1667, 0.1574], ["Ga", 0.0, 0.5, 0.194], ["Ga", 0.1667, 0.8333, 0.194], ["Ga", 0.0, 0.0, 0.194], ["Ga", 0.1667, 0.3333, 0.194], ["Ga", 0.3333, 0.6667, 0.194], ["Ga", 0.3333, 0.1667, 0.194], ["Ga", 0.5, 0.5, 0.194], ["Ga", 0.6667, 0.8333, 0.194], ["Ga", 0.5, 0.0, 0.194], ["Ga", 0.6667, 0.3333, 0.194], ["Ga", 0.8333, 0.6667, 0.194], ["Ga", 0.8333, 0.1667, 0.194], ["N", 0.1667, 0.6667, 0.2059], ["N", 0.3333, 1.0, 0.2059], ["N", 0.1667, 0.1667, 0.2059], ["N", 0.3333, 0.5, 0.2059], ["N", 0.5, 0.8333, 0.2059], ["N", 0.5, 0.3333, 0.2059], ["N", 0.6667, 0.6667, 0.2059], ["N", 0.8333, 1.0, 0.2059], ["N", 0.6667, 0.1667, 0.2059], ["N", 0.8333, 0.5, 0.2059], ["N", 0.0, 0.8333, 0.2059], ["N", 1.0, 0.3333, 0.2059], ["H", 0.3333, 1.0, 0.225], ["H", 0.1667, 0.1667, 0.225], ["H", 0.3333, 0.5, 0.225], ["H", 0.5, 0.8333, 0.225], ["H", 0.6667, 0.6667, 0.225], ["H", 0.6667, 0.1667, 0.225], ["H", 0.8333, 0.5, 0.225], ["H", 0.0, 0.8333, 0.225], ["H", 1.0, 0.3333, 0.225], ["O", 0.0064, 0.5323, 0.5596], ["O", 0.125, 0.4264, 0.6685], ["Ca", 0.8084, 0.9323, 0.6913], ["O", 0.7489, 0.6287, 0.5576], ["O", 0.1805, 0.7948, 0.8482], ["O", 0.8911, 0.5083, 0.9157], ["Ca", 0.0154, 0.1741, 0.5802], ["Ba", 0.4546, 0.3284, 0.9415], ["O", 0.305, 0.5662, 0.6158], ["Ba", 0.3267, 0.7646, 0.6802], ["O", 0.1506, 0.2288, 0.7148], ["O", 0.8295, 0.8201, 0.978], ["Ba", 0.3305, 0.0529, 0.8732], ["O", 0.2801, 0.2272, 0.6575], ["O", 0.4945, 0.9729, 0.9643], ["O", 0.1916, 0.3296, 0.5585], ["O", 0.9909, 0.2242, 0.7729], ["Ba", 0.3075, 0.591, 0.928], ["Ca", 0.5719, 0.9062, 0.812], ["Ba", 0.7083, 0.5238, 0.883], ["Ca", 0.3024, 0.2882, 0.824], ["O", 0.2375, 0.0124, 0.7499], ["O", 0.5868, 0.2886, 0.5569], ["Ba", 0.9762, 0.981, 0.8478], ["Ca", 0.3281, 0.4462, 0.6493], ["Ba", 0.2813, 0.0806, 0.7035], ["O", 0.5, 0.0774, 0.8343], ["Ca", 0.0692, 0.497, 0.6327], ["O", 0.102, 0.7093, 0.6166], ["O", 0.5271, 0.7963, 0.8494], ["Ba", 0.8965, 0.679, 0.6535], ["O", 0.0224, 0.4919, 0.9645], ["O", 0.0208, 0.4438, 0.7245], ["Ca", 0.9221, 0.1787, 0.733], ["O", 0.4148, 0.8555, 0.7807], ["Ca", 0.4419, 0.0157, 0.7521], ["O", 0.5741, 0.5298, 0.6349], ["O", 0.4248, 0.0777, 0.6142], ["O", 0.8384, 0.9343, 0.7335], ["Ca", 0.1787, 0.5011, 0.5797], ["Ca", 0.2322, 0.4591, 0.7133], ["Ba", 0.7734, 0.0731, 0.6385], ["O", 0.6424, 0.8573, 0.6053], ["Ca", 0.9575, 0.3988, 0.8881], ["O", 0.9495, 0.4833, 0.8009], ["Ca", 0.3188, 0.7234, 0.868], ["O", 0.4648, 0.3341, 0.7918], ["Ba", 0.5554, 0.2921, 0.6468], ["O", 0.1328, 0.8499, 0.6769], ["O", 0.736, 0.5675, 0.7456], ["O", 0.197, 0.5079, 0.8869], ["O", 0.8549, 0.1615, 0.6892], ["O", 0.1385, 0.8234, 0.9639], ["Ba", 0.229, 0.5711, 0.7817], ["Ba", 0.8307, 0.3944, 0.7573], ["O", 0.4529, 0.4836, 0.9117], ["Ca", 0.9404, 0.6259, 0.9488], ["Ba", 0.5405, 0.5948, 0.5924], ["O", 0.3817, 0.1253, 0.9185], ["Ba", 0.6756, 0.0651, 0.8639], ["O", 0.801, 0.1801, 0.9075], ["Ca", 0.6041, 0.6564, 0.8342], ["O", 0.1207, 0.0618, 0.809], ["O", 0.6048, 0.9084, 0.6704], ["O", 0.4035, 0.8297, 0.9086], ["O", 0.9392, 0.9687, 0.56], ["Ba", 0.6431, 0.3301, 0.8214], ["Ca", 0.9807, 0.2961, 0.8114], ["Ca", 0.9238, 0.3859, 0.6863], ["O", 0.9947, 0.323, 0.6042], ["Ca", 0.4143, 0.0965, 0.5742], ["O", 0.8296, 0.1405, 0.9653], ["O", 0.2147, 0.4225, 0.8159], ["O", 0.5185, 0.9822, 0.5587], ["Ca", 0.0766, 0.2021, 0.675], ["O", 0.6838, 0.1335, 0.7422], ["Ba", 0.8876, 0.9664, 0.7844], ["O", 0.8286, 0.409, 0.8579], ["O", 0.6278, 0.7457, 0.794], ["Ca", 0.5996, 0.7101, 0.659], ["O", 0.8457, 0.4262, 0.6483], ["O", 0.5012, 0.4323, 0.8501], ["Ba", 0.945, 0.7771, 0.7277], ["O", 0.423, 0.9009, 0.7171], ["Ba", 0.9893, 0.759, 0.5807], ["Ca", 0.3289, 0.9311, 0.9366], ["Ca", 0.5681, 0.5412, 0.773], ["O", 0.4206, 0.5803, 0.684], ["O", 0.6998, 0.3965, 0.9641], ["Ca", 0.6952, 0.9404, 0.5683], ["O", 0.9339, 0.9901, 0.6533], ["Ba", 0.3793, 0.8217, 0.6028], ["O", 0.394, 0.5248, 0.7469], ["O", 0.3792, 0.6633, 0.5591], ["Ca", 0.8306, 0.3143, 0.9418], ["O", 0.4655, 0.6268, 0.9759], ["O", 0.8142, 0.0686, 0.8254], ["Ba", 0.5625, 0.8063, 0.7441], ["O", 0.8193, 0.6979, 0.8467], ["O", 0.7567, 0.704, 0.6878], ["O", 0.2082, 0.9147, 0.5576], ["O", 0.2059, 0.1769, 0.8634], ["Ba", 0.6686, 0.9614, 0.9322], ["Ca", 0.321, 0.398, 0.8766], ["Ba", 0.5632, 0.4791, 0.7085], ["O", 0.5478, 0.2379, 0.6924], ["Ba", 0.2682, 0.9419, 0.8074], ["O", 0.8355, 0.1701, 0.559], ["Ca", 0.9671, 0.6131, 0.8362], ["Ba", 0.2305, 0.228, 0.7637], ["Ca", 0.6223, 0.0874, 0.7016], ["Ba", 0.8009, 0.3536, 0.5864], ["Ba", 0.1755, 0.9939, 0.6381]]}, "definitions": "The barrier for holes is the channel's valence edge less the insulator's, and that for electrons is the insulator's conduction edge less the channel's. By our own rule, the glass's valence edge passes over one filled level for every 20 anions, which in oxides usually puts it 0.2 to 0.7 eV under the highest, and with nitrogen can put it further. Its conduction edge passes over up to as many empty levels that are spread over fewer than ten atoms.", "run_times": ["r²SCAN and HSE06 on the channel's crystal (4 atoms): 11 s on 16 vCPUs (Intel Xeon).", "melt, quench and vibrations of the glass with PET-MAD, 6 runs (100 atoms): 891 to 988 s each on 4 vCPUs (Intel Xeon).", "r²SCAN relaxation of the glass in the DFT code, 6 runs (100 atoms): 299 to 728 s each on 16 vCPUs (AMD EPYC, Intel Xeon).", "levels of the glass in the DFT code, once with HSE06 and twice with dielectric-dependent PBE0, 6 runs (100 atoms): 329 to 608 s each on 16 vCPUs (AMD EPYC, Intel Xeon).", "melt and quench of the insulator on the channel with PET-MAD, 10 runs (281 atoms): 590 to 2,289 s each on 16 vCPUs (AMD EPYC, Intel Xeon).", "r²SCAN relaxation of the stack in the DFT code, 10 runs (371 atoms): 544 to 1,800 s each on 16 vCPUs (AMD EPYC, Intel Xeon)."]}